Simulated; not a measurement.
{"formula": "MgZn5", "space_group": "Cmmm", "property": "orbital make-up of the electronic states", "method": {"name": "r²SCAN, with Löwdin's projections of the states", "program": "our DFT code", "known_error": "In our tests on 61 crystals, our DFT code and VASP agreed within 0.05 eV on a centre and 1 point on a share nine times in ten, but another choice of orbitals often changes a share by 10 to 60% of itself, and typically moves a centre by 0.1 eV, or by 0.3 for an early metal's d and 0.7 for a metal's p."}, "notes": ["Our DFT code projects the states on free atoms' orbitals, made orthogonal by Löwdin's method, and our own script averages over energy, so counts and shares are approximate.", "A shell's centre is the mean energy of the middle 80% of its filled states, over all its element's atoms, and its marks are the means around their 10% and 90% points. Its count includes its share of the bonds, so a formally empty shell has one too.", "In our tests against measurement (in arXiv:1505.05245 and arXiv:2007.11150), r²SCAN put the d states of Zn and Cd 1.6 to 3.2 eV too high.", "Energies are from the Fermi level, and states are counted down to −17 eV. A shell may have gaps between its marks, so its centre is a mean and needn't be a level. Weight in a distant band can pull a mark far out, and the centre too.", "Densities of states are of both spins, and are converged to about 5%, except beside narrow peaks and in dips. Those at the Fermi level are averaged over about 0.1 eV, so beside a steep edge they take in its tail."], "caution": "Some of these results are doubtful; see the notes after them.", "structure": {"cell": {"a": 3.929, "b": 11.729, "c": 3.951}, "sites": [["Mg", "2a", 0, 0, 0], ["Zn", "2c", 0.5, 0, 0.5], ["Zn", "4i", 0, 0.3262, 0], ["Zn", "4j", 0, 0.17, 0.5]], "relaxed_in": "r²SCAN", "starting_structure": "a calculated one from the Alexandria database"}, "values": {"filled_shells": {"Zn 3d": {"electrons_per_atom": 10.0, "centre_eV": -7.8, "lower_mark_eV": -8.4, "upper_mark_eV": -7.3}}, "states_at_the_fermi_level_per_eV_per_atom": 0.27, "mean_states_per_eV_per_atom_in_ranges_from_the_fermi_level": {"−1.5 to 0 eV": 0.29, "−0.3 to 0 eV": 0.28, "0 to 0.3 eV": 0.27, "0 to 1.5 eV": 0.27}, "shares_at_the_fermi_level_percent": {"Zn 3d": 2, "the rest": 98}, "states_at_the_fermi_level_per_eV_per_atom_of_its_element": {"Zn 3d": 0.007}}, "ground_state": {"method": "r²SCAN", "program": "our DFT code", "energy_above_hull_meV_per_atom": 80, "magnetic_order": "none"}, "notes_on_the_results": {"notes": ["Within 1.5 eV of the Fermi level the density of states, per eV and atom and averaged over about 0.1 eV, is highest (0.31) at −0.50 eV. Within 1.5 eV of the Fermi level it is lowest (0.25) at the lower end of that range.", "The rest of the states lies in shells that aren't named, such as most elements' outer s, or in no orbital, as between the atoms. At the Fermi level it is so large that the named shells are a poor description. Most metals' empty p shells aren't projected on, so their neighbours' counts and shares take in part of that weight.", "The remaining notes are on the crystal's structure and ground state.", "Another structure of this formula, one from the Materials Project in space group C2/m, lies 26 meV per atom below the crystal."]}, "run_times": {"this_property": ["Our DFT code, r²SCAN single point with density of states (6 atoms, 900 k-points, 5,508-point k-mesh for the density of states): 18 s on 16 vCPUs (AMD EPYC)."]}}